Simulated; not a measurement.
{"formula": "Sr2MgGa4Ge3", "space_group": "P-4m2", "property": "electric field gradients and quadrupole couplings", "method": {"name": "r²SCAN", "program": "dft", "known_error": "In our tests on 74 crystals, 83 quadrupole couplings of various elements lay typically 10% from the measured ones, and within 25% four times in five, though small ones can be far off."}, "notes": ["The gradients are for atoms at rest. Vzz is the tensor's principal value of largest size. A coupling is the size of eQVzz/h, for the isotope's tabulated quadrupole moment Q (Stone, IAEA, INDC(NDS)-0833, 2021). A site's number counts its element's sites in the structure's order."], "caution": "Some of these results are doubtful; see the notes after them.", "values": {"sites": {"Sr": {"Vzz_1e21_V_per_m2": -1.72, "asymmetry": 0.46, "isotope": "87Sr", "quadrupole_coupling_size_MHz": 12.7, "highest_NQR_line_MHz": 2.08}, "Mg": {"Vzz_1e21_V_per_m2": -1.45, "asymmetry": 0.0, "isotope": "25Mg", "quadrupole_coupling_size_MHz": 7.0, "highest_NQR_line_MHz": 2.1}, "Ga1": {"Vzz_1e21_V_per_m2": -2.37, "asymmetry": 0.0, "Vzz_axis": "along c", "isotope": "69Ga", "quadrupole_coupling_size_MHz": 9.79, "highest_NQR_line_MHz": 4.9}, "Ga2": {"Vzz_1e21_V_per_m2": -2.97, "asymmetry": 0.0, "Vzz_axis": "along c", "isotope": "69Ga", "quadrupole_coupling_size_MHz": 12.3, "highest_NQR_line_MHz": 6.14}, "Ga3": {"Vzz_1e21_V_per_m2": -6.99, "asymmetry": 0.21, "Vzz_axis": "at right angles to c", "isotope": "69Ga", "quadrupole_coupling_size_MHz": 28.9, "highest_NQR_line_MHz": 14.6}, "Ge1": {"Vzz_1e21_V_per_m2": -0.78, "asymmetry": 0.0, "isotope": "73Ge", "quadrupole_coupling_size_MHz": 3.7, "highest_NQR_line_MHz": 0.617}, "Ge2": {"Vzz_1e21_V_per_m2": 1.61, "asymmetry": 0.34, "isotope": "73Ge", "quadrupole_coupling_size_MHz": 7.63, "highest_NQR_line_MHz": 1.26}}}, "structure": {"cell": {"a": 4.457, "c": 11.292}, "sites": [["Sr", "2g", 0, 0.5, 0.2571], ["Mg", "1a", 0, 0, 0], ["Ga", "1c", 0.5, 0.5, 0.5], ["Ga", "1d", 0, 0, 0.5], ["Ga", "2g", 0, 0.5, 0.8592], ["Ge", "1b", 0.5, 0.5, 0], ["Ge", "2g", 0, 0.5, 0.6246]], "relaxed_in": "r²SCAN", "starting_structure": "a calculated one from the Alexandria database"}, "ground_state": {"method": "r²SCAN", "program": "dft", "energy_above_hull_meV_per_atom": 139, "magnetic_order": "none"}, "notes_on_the_results": {"notes": ["By Löwdin's projections, Ga1's p orbital along the axis of Vzz holds 0.70 electrons, and the two across it 0.60 each on average; Ga2's p orbital along the axis of Vzz holds 0.71 electrons, and the two across it 0.60 each on average; Ga3's p orbital along the axis of Vzz holds 1.03 electrons, and the two across it 0.69 each on average. These counts move charge from anions to cations, so they compare only between sites with like neighbours, and to about 0.03 electron. In our tests such counts followed large changes of a gradient, but not always those of about 10%.", "At Sr, Mg, Ge1 and Ge2, a coarser mesh of k-points may change the gradient by up to a quarter, or by 0.04 × 10²¹ V/m² where it is small."]}, "run_times": {"this_property": ["r²SCAN single point with electric field gradients (10 atoms, 1,620 k-points): 23 s on 16 vCPUs (AMD EPYC).", "r²SCAN single point with electric field gradients (10 atoms, 784 k-points): 40 s on 4 vCPUs (AMD EPYC).", "r²SCAN single point (10 atoms, 384 k-points): 36 s on 4 vCPUs (AMD EPYC).", "Together these used 11 vCPU-minutes."]}}